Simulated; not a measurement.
{"formula": "Sc6Mg5Ga", "space_group": "Cmmm", "property": "Bader charges", "method": {"name": "r²SCAN, with Bader's analysis of the density", "program": "our DFT code", "known_error": "In our tests on over 100 crystals, our DFT code's and VASP's mean charges of an element differed by 0.01 e in the median, and by about 0.3 e at most, in perchlorates, where our DFT code's match a calculation with all the electrons."}, "notes": ["Sites are numbered by element in the order of the structure's list, and are given only where an element's atoms differ by 0.05 e or more.", "A Bader charge is not an oxidation state: in a salt it's usually smaller, and in an alloy it also counts how the atoms share the space.", "Our own script averages the atoms' charges, and gives any maximum of the density on a bond between two like atoms of a non-metal or metalloid to those atoms.", "Electrons between the atoms, as in an electride, count as an atom's unless the density has a maximum there."], "caution": "Some of these results are doubtful; see the notes after them.", "structure": {"cell": {"a": 5.013, "b": 15.08, "c": 7.08}, "sites": [["Sc", "4k", 0, 0, 0.263], ["Sc", "8n", 0, 0.3404, 0.2579], ["Mg", "2b", 0.5, 0, 0], ["Mg", "4i", 0, 0.1688, 0], ["Mg", "4j", 0, 0.1737, 0.5], ["Ga", "2c", 0.5, 0, 0.5]], "relaxed_in": "r²SCAN", "starting_structure": "a calculated one from the Alexandria database"}, "values": {"mean_charges_e": {"Sc": 1.02, "Mg": null, "Ga": -2.76}, "charges_of_unlike_sites_e": {"Sc1": 1.08, "Sc2": 0.99}, "mean_basin_volumes_Å3": {"Sc": 16.9, "Mg": 23.4, "Ga": 39.1}, "electrons_outside_the_atoms_per_formula_unit": null}, "ground_state": {"method": "r²SCAN", "program": "our DFT code", "energy_above_hull_meV_per_atom": 16, "magnetic_order": "ferromagnetic", "kind_of_order_is_decided_in_this_method": false}, "notes_on_the_results": {"notes": ["The density has maxima away from the nuclei, whose 1.26 electrons per formula unit belong to no atom.", "Some are so faint that a small change of the density could remove them. Mg has −0.42 e with them and about −0.68 without, so its charge is not settled.", "The basins leave out 4% of the cell, where the density is under 0.001 electrons per bohr³ or belongs to no atom.", "The remaining notes are on the crystal's structure and ground state.", "The magnetic order is undecided, since the lowest states are too close to rank with confidence. DFT often gives a metal weak moments that the real one lacks, so this one's may not be real."]}, "run_times": {"this_property": ["Our DFT code, r²SCAN single point with Bader charges (12 atoms, 320 k-points, spin-polarised): 59 s on 16 vCPUs (AMD EPYC)."]}}